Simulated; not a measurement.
{"formula": "TaPtAl", "space_group": "I4mm", "property": "relaxed structure and formation energy", "method": {"name": "r²SCAN", "program": "our DFT code", "known_error": "On alloys and other crystals with few anions or none in our tests, it missed measured formation enthalpies by 0.05 eV per atom and volumes by 1.5% on average. Its competing phases and elements may have used any of our builds. Put on one zero, their energies agreed within 0.13 meV per atom in nine of ten, but about one magnetic run in fifty ended in another state."}, "notes": ["A learned potential took the relaxation's first steps, and DFT finished it. No distortion of lower symmetry was looked for, except any that an order of spins or orbitals brings, so the crystal may be unstable against one.", "The values with spin–orbit coupling rest on a further run, with no atom moved. All the others leave it out. In our tests on six compounds, our DFT code and VASP differed by 0.01 eV per atom on average in the coupling's effect on the formation energy.", "The hull is built from a list of measured and predicted phases of these elements, in the same method. Most of those were relaxed by a learned potential and then loosely by DFT, which in a few left the potential's cell as it was.", "In our tests the cohesive energies of 22 transition metals missed by 0.4 eV per atom on average, and a compound carries its elements' errors in proportion.", "The states at the Fermi level are averaged over about 0.1 eV.", "The formation energy is relative to bcc Ta, fcc Pt and fcc Al.", "Our list of phases has no other structure of this formula, so none was compared."], "values": {"formation_energy_eV_per_atom": -0.728, "energy_above_hull_meV_per_atom": 77, "cohesive_energy_eV_per_atom": 6.47, "band_gap_eV": 0.0, "states_at_fermi_level_per_eV_per_atom": 0.34, "unenhanced_sommerfeld_coefficient_mJ_per_K2_per_mol_of_atoms": 0.81, "density_g_per_cm3": 14.39, "volume_Å3_per_atom": 15.5, "magnetic_order": "none", "formation_energy_with_spin_orbit_eV_per_atom": -0.713, "band_gap_with_spin_orbit_eV": 0.0, "states_at_fermi_level_with_spin_orbit_per_eV_per_atom": 0.33, "dimensions_of_bonding": 3, "is_polar": true, "nearest_neighbours_Å": {"Pt–Al": 2.61, "Ta–Al": 2.8}, "neighbours": {"Ta": "4 Al at 2.80 Å, 4 Pt at 2.88 Å and 4 Ta at 2.89 Å [cuboctahedron]", "Pt": "4 Al at 2.61 Å, 4 Ta at 2.88 Å and 4 Pt at 2.89 Å [cuboctahedron]", "Al": "4 Pt at 2.61 Å, 4 Ta at 2.80 Å and 4 Al at 2.89 Å [cuboctahedron]"}, "lowest_mixture_of_other_formulas": [{"formula": "Pt2Al3", "space_group": "P-3m1", "share_of_atoms": 0.556, "formation_energy_eV_per_atom": -1.083, "structure_is_from": "the Materials Project"}, {"formula": "Ta3Pt", "space_group": "Pm-3n", "share_of_atoms": 0.444, "formation_energy_eV_per_atom": -0.46, "structure_is_by_analogy": true}], "energy_above_that_mixture_meV_per_atom": 77}, "structure": {"cell": {"a": 2.887, "c": 11.156}, "sites": [["Ta", "2a", 0, 0, 0], ["Pt", "2a", 0, 0, 0.3178], ["Al", "2a", 0, 0, 0.6718]], "relaxed_in": "r²SCAN", "before_relaxation": {"source": "a calculated one from the Alexandria database", "space_group": "I4mm", "cell": {"a": 2.901, "c": 11.252}, "sites": [["Ta", "2a", 0, 0, 0], ["Pt", "2a", 0, 0, 0.3179], ["Al", "2a", 0, 0, 0.6705]]}}, "notes_on_the_results": {"notes": ["No lower state came from starting with parallel spins."]}, "run_times": {"relaxation_and_ground_state": ["The learned potential PET-MAD, first guess at the structure, which DFT may not use (3 atoms): 11 s on 4 vCPUs (Intel Xeon).", "Our DFT code, r²SCAN single point, 4 runs (3 atoms): from 6 s (800 k-points, light settings) to 10 s (800 k-points, spin-polarised, light settings) on 4 vCPUs (Intel Xeon), summing to 34 s.", "Our DFT code, r²SCAN relaxation (3 atoms, 800 k-points, 6 steps): 13 s on 4 vCPUs (Intel Xeon).", "Our DFT code, r²SCAN relaxation (3 atoms, 4,608 k-points, 5 steps): 14 s on 16 vCPUs (Intel Xeon).", "Our DFT code, r²SCAN single point with band energies (3 atoms, 1,125 k-points, bands at 351 k-points): 14 s on 4 vCPUs (Intel Xeon).", "Our DFT code, r²SCAN single point with density of states (3 atoms, 3,087 k-points): 18 s on 4 vCPUs (Intel Xeon).", "Our DFT code, r²SCAN+SOC single point with density of states (3 atoms, 3,087 k-points): 8 s on 16 vCPUs (AMD EPYC).", "Together these used 12 vCPU-minutes."]}}